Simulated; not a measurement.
{"formula": "PdGa6Al", "space_group": "C2/m", "property": "orbital make-up of the electronic states", "method": {"name": "r²SCAN, with Löwdin's projections of the states", "program": "our DFT code", "known_error": "In our tests on 61 crystals, our DFT code and VASP agreed within 0.05 eV on a centre and 1 point on a share nine times in ten, but another choice of orbitals often changes a share by 10 to 60% of itself, and typically moves a centre by 0.1 eV, or by 0.3 for an early metal's d and 0.7 for a metal's p."}, "notes": ["Our DFT code projects the states on free atoms' orbitals, made orthogonal by Löwdin's method, and our own script averages over energy, so counts and shares are approximate.", "A shell's centre is the mean energy of the middle 80% of its filled states, over all its element's atoms, and its marks are the means around their 10% and 90% points. Its count includes its share of the bonds, so a formally empty shell has one too.", "Energies are from the Fermi level, and states are counted down to −12 eV, or −17 for Ga 4s, Ga 4p and Al 3p. A shell may have gaps between its marks, so its centre is a mean and needn't be a level. Weight in a distant band can pull a mark far out, and the centre too.", "Densities of states are of both spins, and are converged to about 5%, except beside narrow peaks and in dips. Those at the Fermi level are averaged over about 0.1 eV, so beside a steep edge they take in its tail.", "The rest of the states lies in shells that aren't named, such as most elements' outer s, or in no orbital, as between the atoms. Most metals' empty p shells aren't projected on, so their neighbours' counts and shares take in part of that weight."], "values": {"filled_shells": {"Pd 4d": {"electrons_per_atom": 9.2, "centre_eV": -4.24, "lower_mark_eV": -6.0, "upper_mark_eV": -2.4}, "Ga 4s": {"electrons_per_atom": 1.1, "centre_eV": -6.29, "lower_mark_eV": -10.1, "upper_mark_eV": -1.6}, "Ga 4p": {"electrons_per_atom": 2.0, "centre_eV": -3.88, "lower_mark_eV": -8.8, "upper_mark_eV": -0.7}, "Al 3p": {"electrons_per_atom": 2.0, "centre_eV": -5.17, "lower_mark_eV": -9.4, "upper_mark_eV": -1.2}}, "states_at_the_fermi_level_per_eV_per_atom": 0.31, "mean_states_per_eV_per_atom_in_ranges_from_the_fermi_level": {"−1.5 to 0 eV": 0.35, "−0.3 to 0 eV": 0.33, "0 to 0.3 eV": 0.27, "0 to 1.5 eV": 0.32}, "shares_at_the_fermi_level_percent": {"Ga 4p": 59, "Ga 4s": 20, "Pd 4d": 9, "Al 3p": 6, "the rest": 6}, "states_at_the_fermi_level_per_eV_per_atom_of_its_element": {"Pd 4d": 0.22, "Ga 4s": 0.081, "Ga 4p": 0.24, "Al 3p": 0.15}}, "structure": {"cell": {"a": 4.536, "b": 11.845, "c": 5.236, "beta": 89.35}, "sites": [["Pd", "2a", 0, 0, 0], ["Ga", "4i", 0.5024, 0, 0.7522], ["Ga", "8j", 0.1142, 0.199, 0.2474], ["Al", "2c", 0, 0, 0.5]], "relaxed_in": "r²SCAN", "starting_structure": "a calculated one from the Alexandria database"}, "ground_state": {"method": "r²SCAN", "program": "our DFT code", "energy_above_hull_meV_per_atom": 109, "magnetic_order": "none"}, "notes_on_the_results": {"notes": ["Within 1.5 eV of the Fermi level the density of states, per eV and atom and averaged over about 0.1 eV, is highest (0.40) at −1.40 eV. Within 1.5 eV of the Fermi level it is lowest (0.25) at +0.30 eV."]}, "run_times": {"this_property": ["Our DFT code, r²SCAN single point with density of states (8 atoms, 567 k-points, 3,328-point k-mesh for the density of states): 88 s on 16 vCPUs (Intel Xeon)."]}}